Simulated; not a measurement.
{"stack_from_the_bottom_up": "Cu(111) | Ir(111), with about 25% of the two first planes' atoms exchanged", "subject": "The electrical resistance and the adhesion of a join of two conductors whose first planes are mixed, as at the floor of a via in a chip's wiring.", "series": ["Joins of Cu(111) and Ir(111) (what changes is the share of the two first planes' atoms that have changed places)"], "method": {"structure": "Plane-wave PAW r²SCAN in our DFT code, at 0 K, with a smooth cutoff centred on 570 eV and no spin–orbit coupling. The slab has 124 atoms and 74 Å², with vacuum beyond it and a dipole correction. Its crystals share one plane lattice, at which each bulk was relaxed along the normal. Each lead's outer planes keep that bulk's spacing, and the upper ones move as one block. The rest was relaxed with 12 k-points in the plane and 0.2 eV of Gaussian smearing, without spin.", "search": "The learned potentials PET-MAD-XS and PET-MAD proposed forms, in 360 relaxations and short anneals. Those varied each crystal's translation and twin, and the number of each lead's atoms at its face (by whole formula units), which come from or go to its bulk. 2 of 2 independent searches ended within 0.01 J/m² of PET-MAD's lowest. r²SCAN relaxed 6 forms, and in the lowest 3 pairs of atoms were exchanged at random between the two first planes, of 12 and 12 atoms. That was done three times, and the lowest after relaxation is given. The mixing is imposed, and needn't be stable. The faces, their orientation and the repeat were chosen.", "resistance": "Landauer transmission at zero bias between two semi-infinite perfect crystals, from plane-wave PAW DFT in our DFT code, in r²SCAN, PBEsol, LAK (the meta-GGA of Lebeda, Aschebrock and Kümmel) and PBEsol+SOC (with spin–orbit coupling), all on one structure. The junction's potential comes from a slab of 249 atoms, with about 15 Å or more of each crystal, k-points that span 38 Å or more, a Gaussian smearing of 0.1 eV and no search for lower electronic states. Each crystal's potential comes from a bulk run of its own. The plane waves fade out smoothly around 570 eV in r²SCAN, 360 eV in PBEsol, 570 eV in LAK and 360 eV in PBEsol+SOC. The conductance per area, G, is averaged over the electrons' energies at 300 K, with the atoms at rest, and is summed over 74 inequivalent k-points in r²SCAN, on a fixed mesh of 12×12. With G₁ and G₂ the perfect crystals' ballistic conductances, the specific resistance is 1/G − (1/G₁ + 1/G₂)/2, a formula that takes the arriving electrons' directions to be randomised. 1 fΩ m² is 10⁻¹⁵ Ω m².", "adhesion": "The work of adhesion parts two materials. A bare lead is left with a perfect, pure face, for which any atoms come from or go to its bulk. So it includes the energy of unmixing. Each half keeps the stack's plane lattice, and was shaken and relaxed by r²SCAN, with no search for reconstructions. The energies are single points with 24 k-points and 0.15 eV of smearing, extrapolated to none, each with a search for lower electronic states, which tries other magnetic orders in r²SCAN only. PBEsol and RPBE use r²SCAN's structures, scaled evenly to their own mean volume of the two leads."}, "checks_and_errors": {"resistance": "This method missed its lab check. On sharp joins of 27 pairs of elemental metals, the main method differed from the resistances measured in cold, mostly sputtered multilayers by a factor of 1.8 on average, with 16 too high, and several off by over threefold. A magnet counted by a quarter of the sum of its two spins' resistances. Without the 4 pairs that mix most in those samples the mean factor was 1.6. Where two pairs' measurements differ by over 75%, it ordered them rightly 83% of the time. Through a layer of h-BN it was many orders of magnitude under the one measurement, whose transferred sheet may not have been in clean contact. We found no usable measurement for a conducting liner, a residue or a compound's join. As a second code, SIESTA with TBtrans repeated 88 of our smaller junctions in PBEsol, on the same structures and by the same formula. Of those, 53 had a liner or residue, and 81 were drawn at random. It gave no result on 2 more. It hadn't finished 2 more. Our DFT code's whole resistance differed from SIESTA's by a median 1.9%, and by at most 17%.", "adhesion": "Works of adhesion missed our lab check, on 12 similar pairs, nearly all with Cu. Clean cells at 0 K differed from the measurements, most of which were made hot, by 99% of their size on average (10 too high).", "our_tests_of_these_stacks": "In 12 stacks, longer leads with refined k-points moved the resistance by under 4%, but by 9% through graphene. In eight, denser k-points moved the work by under 1%. The other samples show how much the arrangement matters.", "limits": "Each arrangement is one small periodic patch. A small repeat has no widely spaced misfit dislocations, and fixes the crystals' orientation and strain."}, "layers_in_r²SCAN": {"lower Cu": {"crystal": "fcc", "surface_cells": 13, "principal_strains_in_the_plane_percent": [1.7, 1.7], "strain_along_the_normal_percent": -1.2}, "upper Ir": {"crystal": "fcc", "surface_cells": 12, "principal_strains_in_the_plane_percent": [-1.6, -1.6], "strain_along_the_normal_percent": 0.8, "least_angle_between_its_closest_rows_and_those_of_the_crystal_below_deg": 16}, "atoms_added_to_the_lower_and_the_upper_lead's_perfect_face": [-1, 0]}, "resistance": {"by_method": {"r²SCAN": {"specific_resistance_fOhm_m2": 0.68, "conductance_per_fOhm_m2": 0.7217, "perfect_crystal's_ballistic_conductance_per_fOhm_m2": {"lower Cu": 1.11, "upper Ir": 1.96}, "percent_of_channels_reflected": {"lower Cu": 35.0, "upper Ir": 63.1}, "percent_that_must_reflect_for_want_of_a_channel_at_the_same_wavevector_of_this_cell": {"lower Cu": 0.0, "upper Ir": 43.0}, "change_in_the_resistance_on_every_other_k_point_percent": 0.4}, "PBEsol": {"specific_resistance_fOhm_m2": 0.673, "conductance_per_fOhm_m2": 0.7267, "perfect_crystal's_ballistic_conductance_per_fOhm_m2": {"lower Cu": 1.11, "upper Ir": 1.99}, "percent_of_channels_reflected": {"lower Cu": 34.5, "upper Ir": 63.4}, "percent_that_must_reflect_for_want_of_a_channel_at_the_same_wavevector_of_this_cell": {"lower Cu": 0.0, "upper Ir": 44.0}, "change_in_the_resistance_on_every_other_k_point_percent": -0.4}, "LAK": {"specific_resistance_fOhm_m2": 0.703, "conductance_per_fOhm_m2": 0.7078, "perfect_crystal's_ballistic_conductance_per_fOhm_m2": {"lower Cu": 1.11, "upper Ir": 1.92}, "percent_of_channels_reflected": {"lower Cu": 36.3, "upper Ir": 63.2}, "percent_that_must_reflect_for_want_of_a_channel_at_the_same_wavevector_of_this_cell": {"lower Cu": 0.0, "upper Ir": 42.0}, "change_in_the_resistance_on_every_other_k_point_percent": 0.3}, "PBEsol+SOC": {"specific_resistance_fOhm_m2": 0.686, "conductance_per_fOhm_m2": 0.7124, "perfect_crystal's_ballistic_conductance_per_fOhm_m2": {"lower Cu": 1.11, "upper Ir": 1.87}, "percent_of_channels_reflected": {"lower Cu": 35.8, "upper Ir": 62.0}, "percent_that_must_reflect_for_want_of_a_channel_at_the_same_wavevector_of_this_cell": {"lower Cu": 0.0, "upper Ir": 41.0}, "change_in_the_resistance_on_every_other_k_point_percent": 0.3}}, "range_across_methods_as_percent_of_their_mean": 4.3, "what_it_adds_to_a_via_of_10_by_10_nm_in_r²SCAN_ohm": 6.8, "specific_resistance_if_the_join_scattered_every_electron_at_random_from_r²SCAN's_leads_fOhm_m2": 0.705}, "adhesion": {"lower Cu | upper Ir": {"work_of_adhesion_J_m2": {"r²SCAN": 3.23, "PBEsol": 3.35, "RPBE": 2.4}, "work_functions_of_the_parted_faces_in_r²SCAN_eV": {"lower half": 4.77, "upper half": 5.59}}}, "other_samples": [{"r²SCAN_energy_over_the_given_form_J_m2": 0.02, "r²SCAN_specific_resistance_fOhm_m2": 0.696}, {"r²SCAN_energy_over_the_given_form_J_m2": 0.061, "r²SCAN_specific_resistance_fOhm_m2": 0.643}], "bonds_and_charges_in_r²SCAN": {"lower Cu | upper Ir": {"pairs_of_the_two_materials": {"Cu-Ir": {"shortest_A": 2.41, "within_3.28_A": {"per_nm2": 92.8, "mean_A": 2.68}}}, "atoms_at_the_interface": {"lower Cu": {"Cu": {"atoms": 12, "mean_bader_charge_e": 0.2}}, "upper Ir": {"Ir": {"atoms": 12, "mean_bader_charge_e": -0.22}}}}, "the leads' deeper relaxed planes": {"lower Cu": {"Cu": {"atoms": 26, "mean_bader_charge_e": 0.02}}, "upper Ir": {"Ir": {"atoms": 24, "mean_bader_charge_e": -0.01}}}, "net_bader_charge_e_per_nm2": {"lower Cu": 3.7, "upper Ir": -3.7}}, "structure": {"about": "The relaxed slab. Its first 26 atoms and its next 24 are perfect crystal, which the lower and the upper lead continue.", "cell_A": [[9.2675, 0.0, 0.0], [-4.6338, 8.0259, 0.0], [0.0, 0.0, 33.0]], "atoms_A": [["Cu", 4.99, 4.116, 8.54], ["Cu", 4.277, 6.585, 8.54], ["Cu", 8.198, 1.029, 8.54], ["Cu", -1.782, 3.498, 8.54], ["Cu", -2.495, 5.968, 8.54], ["Cu", 1.426, 0.412, 8.54], ["Cu", 0.713, 2.881, 8.54], ["Cu", 0.0, 5.351, 8.54], ["Cu", -0.713, 7.82, 8.54], ["Cu", 3.208, 2.264, 8.54], ["Cu", 2.495, 4.733, 8.54], ["Cu", 1.782, 7.203, 8.54], ["Cu", 5.703, 1.646, 8.54], ["Cu", 3.921, 5.145, 6.5], ["Cu", 3.208, 7.614, 6.5], ["Cu", 7.129, 2.058, 6.5], ["Cu", 6.416, 4.527, 6.5], ["Cu", -3.564, 6.997, 6.5], ["Cu", 0.356, 1.441, 6.5], ["Cu", -0.356, 3.91, 6.5], ["Cu", -1.069, 6.38, 6.5], ["Cu", 2.852, 0.823, 6.5], ["Cu", 2.139, 3.293, 6.5], ["Cu", 1.426, 5.762, 6.5], ["Cu", 5.347, 0.206, 6.5], ["Cu", 4.634, 2.675, 6.5], ["Ir", 4.292, 1.862, 23.583], ["Ir", 1.975, 3.199, 23.583], ["Ir", -0.342, 4.537, 23.583], ["Ir", -2.658, 5.874, 23.583], ["Ir", 4.292, 7.212, 23.583], ["Ir", 6.609, 0.524, 23.583], ["Ir", 6.609, 3.199, 23.583], ["Ir", 4.292, 4.537, 23.583], ["Ir", 1.975, 5.874, 23.583], ["Ir", -0.342, 7.212, 23.583], ["Ir", 1.975, 0.524, 23.583], ["Ir", -0.342, 1.862, 23.583], ["Ir", 5.837, 1.862, 25.822], ["Ir", 3.52, 3.199, 25.822], ["Ir", 1.203, 4.537, 25.822], ["Ir", -1.114, 5.874, 25.822], ["Ir", -3.431, 7.212, 25.822], ["Ir", 8.154, 0.524, 25.822], ["Ir", -1.114, 3.199, 25.822], ["Ir", 5.837, 4.537, 25.822], ["Ir", 3.52, 5.874, 25.822], ["Ir", 1.203, 7.212, 25.822], ["Ir", 3.52, 0.524, 25.822], ["Ir", 1.203, 1.862, 25.822], ["Cu", 7.029, 2.108, 12.532], ["Cu", 6.295, 4.52, 12.642], ["Cu", -3.555, 7.034, 12.683], ["Cu", 0.322, 1.553, 12.652], ["Cu", -0.425, 3.993, 12.606], ["Cu", -1.069, 6.351, 12.624], ["Cu", 2.88, 0.729, 12.672], ["Cu", 2.132, 3.259, 12.676], ["Cu", 1.569, 5.72, 12.598], ["Cu", 5.458, 0.057, 12.452], ["Cu", 4.554, 2.521, 12.628], ["Cu", 3.942, 5.13, 12.666], ["Cu", 3.307, 7.708, 12.601], ["Cu", 6.01, 3.099, 10.554], ["Cu", 5.332, 5.577, 10.589], ["Cu", 0.035, 0.027, 10.581], ["Cu", -0.718, 2.481, 10.574], ["Cu", -1.472, 4.924, 10.573], ["Cu", -2.138, 7.39, 10.587], ["Cu", 1.805, 1.838, 10.605], ["Cu", 1.074, 4.295, 10.585], ["Cu", 0.352, 6.716, 10.536], ["Cu", 4.272, 1.197, 10.56], ["Cu", 3.552, 3.704, 10.61], ["Cu", 2.877, 6.189, 10.576], ["Cu", 6.805, 0.621, 10.52], ["Ir", -0.306, 1.851, 16.909], ["Ir", 6.63, 3.208, 16.92], ["Ir", 4.307, 4.559, 16.912], ["Ir", 5.003, 0.587, 14.753], ["Ir", -0.319, 7.193, 16.875], ["Ir", 0.313, 5.87, 14.731], ["Ir", 1.986, 3.214, 16.931], ["Ir", -0.333, 4.554, 16.888], ["Ir", 0.492, 3.121, 14.752], ["Ir", 4.303, 7.185, 16.919], ["Ir", 6.604, 0.518, 16.91], ["Ir", 4.306, 1.882, 16.918], ["Ir", 1.208, 1.857, 19.136], ["Ir", -1.114, 3.202, 19.118], ["Ir", 5.844, 4.546, 19.134], ["Ir", 3.526, 5.873, 19.123], ["Ir", 1.203, 7.207, 19.124], ["Ir", 3.511, 0.523, 19.12], ["Ir", 3.518, 3.2, 19.121], ["Ir", 1.207, 4.545, 19.131], ["Ir", -1.12, 5.883, 19.121], ["Ir", -3.429, 7.21, 19.138], ["Ir", 8.166, 0.518, 19.103], ["Ir", 5.833, 1.861, 19.132], ["Ir", 2.741, 1.865, 21.367], ["Ir", 0.426, 3.201, 21.363], ["Ir", -1.884, 4.534, 21.363], ["Ir", 5.065, 5.872, 21.363], ["Ir", 2.748, 7.208, 21.365], ["Ir", 5.062, 0.521, 21.364], ["Ir", 5.069, 3.199, 21.369], ["Ir", 2.742, 4.537, 21.371], ["Ir", 0.431, 5.878, 21.36], ["Ir", -1.884, 7.217, 21.356], ["Ir", 0.433, 0.522, 21.366], ["Ir", 7.376, 1.856, 21.367], ["Cu", 1.999, 5.868, 16.893], ["Cu", 2.786, 1.929, 14.772], ["Cu", -2.653, 5.893, 16.864], ["Cu", -1.853, 4.473, 14.756], ["Cu", 5.069, 5.857, 14.777], ["Cu", 2.646, 7.103, 14.795], ["Cu", 7.458, 1.752, 14.791], ["Cu", 5.162, 3.308, 14.772], ["Cu", 2.735, 4.569, 14.766], ["Cu", 1.989, 0.481, 16.873], ["Cu", -1.971, 7.237, 14.758], ["Cu", 0.415, 0.4, 14.778]]}, "run_times": ["r²SCAN relaxation of a bulk crystal, in our DFT code, 2 runs (1 atoms): 6 s each on 8 vCPUs (AMD EPYC).", "r²SCAN relaxation of the bulk crystals on their common plane lattice, in our DFT code (1 atoms): 20 s on 8 vCPUs (AMD EPYC).", "search for the stack's forms with the learned potentials PET-MAD-XS and PET-MAD, 2 runs (125 atoms): 450 to 560 s each on 16 vCPUs (AMD EPYC, Intel Xeon).", "r²SCAN relaxation of the stack, in our DFT code, 6 runs (123 to 125 atoms): 26 to 41 s each on one H200.", "r²SCAN single point of a strained bulk crystal, in our DFT code (1 atoms): 21 s on 8 vCPUs (AMD EPYC).", "r²SCAN relaxation of the stack, in our DFT code, 3 runs (124 atoms): 629 to 2,500 s each on 16 vCPUs (AMD EPYC, Intel Xeon).", "r²SCAN single point, in our DFT code, in which at least one calculation stopped for want of memory: 2,211 s on 32 vCPUs (Intel Xeon).", "r²SCAN single point, in our DFT code (124 atoms): 100 s on one H100.", "r²SCAN single point, in our DFT code, 2 runs (124 atoms): 1,459 to 1,734 s each on 32 vCPUs (AMD EPYC).", "r²SCAN relaxation of one of the parted halves, in our DFT code (65 atoms): 12 s on one H200.", "r²SCAN single point, in our DFT code (65 atoms): 35 s on one H200.", "PBEsol relaxation of a bulk crystal, in our DFT code, 2 runs (1 atoms): 5 s each on 8 vCPUs (AMD EPYC).", "PBEsol single point, in our DFT code, 2 runs (60 to 65 atoms): 310 to 1,759 s each on 16 vCPUs (AMD EPYC, Intel Xeon).", "RPBE relaxation of a bulk crystal, in our DFT code, 2 runs (1 atoms): 5 s each on 8 vCPUs (AMD EPYC).", "RPBE single point, in our DFT code, 2 runs (60 to 65 atoms): 376 to 781 s each on 16 vCPUs (AMD EPYC).", "r²SCAN relaxation of one of the parted halves, in our DFT code (60 atoms): 279 s on 16 vCPUs (Intel Xeon).", "r²SCAN single point, in our DFT code (60 atoms): 1,498 s on 16 vCPUs (AMD EPYC).", "PBEsol single point, in our DFT code (124 atoms): 50 s on one H100.", "RPBE single point, in our DFT code (124 atoms): 57 s on one H100.", "PBEsol single point of a strained bulk crystal, in our DFT code (1 atoms): 12 s on 16 vCPUs (AMD EPYC).", "RPBE single point of a strained bulk crystal, in our DFT code (1 atoms): 11 s on 16 vCPUs (AMD EPYC).", "r²SCAN transmission in our DFT code, 3 runs (249 atoms): 229 to 251 s each on one H100.", "PBEsol transmission in our DFT code (249 atoms): 121 s on one H100.", "LAK transmission in our DFT code (249 atoms): 195 s on one H100.", "PBEsol+SOC transmission in our DFT code (249 atoms): 695 s on one H100."]}